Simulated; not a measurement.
{"material": "Cmcm CaAg(010) on Im-3m Ta(111)", "family": "joints between two conductors", "design": {"substrate": "Ta", "film": "CaAg", "fit": 1}, "method": "One abrupt interface between two stoichiometric slabs in vacuum, at 0 K, with the film strained to the substrate. Each crystal was relaxed beforehand in r²SCAN+rVV10 in VASP. The learned potential PET-MAD ranked its faces and endings, and with D3 chose the arrangement, and but for a ferromagnet set the film's thinning and inner displacements and each slab's far face, which DFT holds as they are. r²SCAN+rVV10 in our DFT code (PAW, 480 eV, dipole correction) relaxed up to 6 Å on each side of the interface, and the same atoms of each slab alone, for up to three pairs of endings. The values are those of the pair with the highest work of separation less what its two cuts cost in the potential.", "check_against_measurements": {"summary": "The works were compared with published values for 30 pairs. The 6 pairs of solid elements, whose values rest on estimated surface energies, were 0.27 J/m² off (root mean square), but the 24 of a metal on a carbide, nitride or boride, mostly measured as liquid drops and then raised by 28% (the median by which the solid metals' calculated surface energies exceed their liquids' measured surface tensions), were 1.3 J/m² too high on average, and their differences hardly beat predicting none (1.15 against 1.26 J/m²). The work functions of 41 faces, nearly all of elements, were 0.31 eV off, and 0.11 eV too low on average. Works between other compounds, and the distance, are unchecked. About a fifth of the library was added after this comparison: most of its magnets, ordered alloys and semimetals, every crystal of over 24 atoms, and those with Pr, Nd or a noble gas.", "properties": {"work of separation": {"bar": "missed, with an error in a change of 1.18 J/m², against a bar of 0.45 and 1.44 for predicting no change", "least_change_taken_as_resolved": "1.45 J/m²"}, "contact potential": {"bar": "missed, with an error in a change of 0.41 eV, against a bar of 0.30 and 0.82 for predicting no change", "least_change_taken_as_resolved": "0.45 eV"}}}, "warnings": ["Nothing tests whether the two crystals would react, or whether this interface could be grown. Other faces, endings or oxygen contents can give very different values."], "substrate": {"formula": "Ta", "space_group": "Im-3m", "lattice_lengths_A": [3.294, 3.294, 3.294], "face": "(111)", "cells_in_the_ending": 1, "outer_planes_before_relaxing": "Ta, Ta at 1.0 Å, Ta at 1.9 Å, Ta at 2.9 Å", "bare_work_function_eV": 3.95}, "film": {"formula": "CaAg", "space_group": "Cmcm", "lattice_lengths_A": [3.979, 11.276, 4.695], "face": "(010)", "cells_in_the_ending": 1, "outer_planes_before_relaxing": "Ca, Ag at 0.8 Å, Ag at 2.4 Å", "bare_work_function_eV": 2.74}, "fit": "2 cells of CaAg(010) on 2 of Ta(111), with [001] along [10-1], in 37.6 Å² and 50 atoms; the film is strained by +1.4% and −0.8% in the plane and −0.1% along its normal", "values": {"work_of_separation_J_per_m2": 2.22, "shortest_distance_across_A": 2.89, "contact_potential_eV": -1.21}, "standard_errors": {}, "definitions": {"work_of_separation_J_per_m2": "The energy to part the interface into two relaxed slabs, with the film still strained.", "shortest_distance_across_A": "The shortest distance between an atom of the substrate and one of the film.", "contact_potential_eV": "The film's work function less the substrate's, on the bare faces that join."}, "search": ["the learned potential PET-MAD, with D3's dispersion, relaxed 32 placings, and has a work of separation of 2.33 J/m² for this one", "CaAg ends, before relaxing and in one cell of its face, in Ca, Ag at 0.8 Å, Ag at 2.4 Å"], "other_endings": [], "bonding": "shortest distance across 2.89 Å (Ag–Ta, the film's atom first); contacts within 1.17 times their covalent radii and 0.7 Å of both atoms' shortest: Ag–Ta 10.6 per nm² at 2.89–3.19 Å, Ca–Ta 21.3 per nm² at 3.08–3.59 Å", "structure": {"cell_A": [[4.658, 0.0, 0.0], [0.0, 8.069, 0.0], [0.0, 0.0, 40.32]], "symbols": "Ta Ta Ta Ta Ta Ta Ta Ta Ta Ta Ta Ta Ta Ta Ta Ta Ta Ta Ta Ta Ta Ta Ta Ta Ta Ta Ca Ag Ag Ca Ca Ag Ag Ca Ca Ag Ag Ca Ca Ag Ag Ca Ca Ag Ag Ca Ca Ag Ag Ca", "substrate_atoms": 26, "positions_from_the_learned_potential_A": [[0.0, 0.0, 6.6], [2.34, 1.34, 7.35], [0.01, 2.69, 8.09], [2.33, 4.04, 9.2], [2.33, 1.35, 10.1], [0.0, 2.69, 11.06], [0.0, 0.0, 12.02], [2.33, 1.34, 12.97], [4.66, 2.7, 13.89], [0.0, 8.07, 14.82], [2.33, 1.32, 15.97], [4.66, 2.74, 16.62], [0.0, 0.02, 17.43], [2.33, 4.04, 6.6], [0.01, 5.38, 7.35], [2.34, 6.72, 8.09], [0.0, 0.0, 9.2], [0.0, 5.38, 10.1], [2.33, 6.72, 11.06], [2.33, 4.03, 12.02], [0.0, 5.38, 12.97], [2.33, 6.72, 13.93], [2.33, 4.05, 14.87], [4.66, 5.44, 15.94], [2.33, 6.68, 16.85], [2.33, 3.91, 17.55], [2.35, 1.88, 33.72], [0.02, 7.93, 32.95], [2.35, 7.93, 31.33], [0.02, 1.88, 30.57], [2.35, 7.93, 28.17], [0.02, 1.88, 27.39], [2.35, 5.91, 25.75], [0.02, 7.93, 24.97], [2.35, 1.76, 22.6], [0.02, 7.84, 21.59], [2.34, 7.85, 19.55], [0.01, 5.62, 19.32], [2.35, 5.91, 33.72], [0.02, 3.89, 32.95], [2.35, 3.9, 31.33], [0.02, 5.91, 30.57], [2.35, 3.89, 28.17], [0.02, 5.91, 27.39], [2.35, 1.88, 25.75], [0.02, 3.89, 24.97], [2.34, 6.04, 22.56], [0.01, 3.98, 22.02], [2.35, 3.91, 20.41], [0.02, 2.04, 19.7]], "relaxed_positions_A": [[0.0, 0.0, 6.6], [2.34, 1.34, 7.35], [0.01, 2.69, 8.09], [2.33, 4.04, 9.2], [2.33, 1.35, 10.1], [0.0, 2.69, 11.06], [0.0, 0.0, 12.02], [2.33, 1.36, 12.97], [4.66, 2.73, 13.88], [0.0, 8.1, 14.8], [2.33, 1.36, 15.92], [4.66, 2.76, 16.64], [-0.0, 0.06, 17.4], [2.33, 4.04, 6.6], [0.01, 5.38, 7.35], [2.34, 6.72, 8.09], [0.0, 0.0, 9.2], [0.0, 5.38, 10.1], [2.33, 6.72, 11.06], [2.33, 4.03, 12.02], [0.0, 5.4, 12.97], [2.33, 6.76, 13.92], [2.33, 4.09, 14.82], [4.66, 5.44, 15.91], [2.33, 6.72, 16.79], [2.33, 3.97, 17.5], [2.35, 1.89, 33.78], [0.02, 7.94, 33.01], [2.35, 7.95, 31.39], [0.01, 1.89, 30.63], [2.34, 7.94, 28.23], [0.01, 1.89, 27.45], [2.34, 5.92, 25.8], [0.01, 7.94, 25.03], [2.34, 1.79, 22.64], [0.01, 7.84, 21.62], [2.34, 7.85, 19.55], [0.01, 5.66, 19.3], [2.35, 5.92, 33.78], [0.02, 3.91, 33.01], [2.35, 3.91, 31.39], [0.01, 5.92, 30.63], [2.34, 3.91, 28.23], [0.01, 5.92, 27.45], [2.34, 1.89, 25.8], [0.01, 3.91, 25.03], [2.34, 6.07, 22.57], [0.01, 4.03, 22.03], [2.34, 3.93, 20.4], [0.01, 2.06, 19.73]], "largest_force_eV_per_A": 0.014}, "run_times": ["structure search with the learned potential PET-MAD and D3 (50 atoms): 65 s on 16 vCPUs (Intel Xeon).", "r²SCAN+rVV10 relaxation of a slab in our DFT code, 2 runs (24 to 50 atoms): 25 to 331 s each on 16 vCPUs (AMD EPYC).", "r²SCAN+rVV10 single point of a slab in our DFT code, 2 runs (24 to 50 atoms): 57 to 256 s each on 16 vCPUs (AMD EPYC).", "r²SCAN+rVV10 relaxation of a slab in our DFT code (26 atoms): 48 s on 16 vCPUs (Intel Xeon).", "r²SCAN+rVV10 single point of a slab in our DFT code (26 atoms): 77 s on 16 vCPUs (Intel Xeon)."]}